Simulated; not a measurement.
{"formula": "AgCu2F6", "space_group": "C2/m", "property": "lattice thermal conductivity", "of": {"temperature_K": 600}, "method": {"name": "the phonons' Boltzmann equation with three-phonon, four-phonon and isotope scattering but none by electrons or spins, and wave-like tunnelling between branches, on forces from r²SCAN", "program": "The DFT code, phono3py 4.13 and FourPhonon 1.3, with our own scripts for the force constants", "known_error": "In our tests near 300 K, some in PBEsol, crystals that were too anharmonic for this method or had imaginary modes came out at 0.3 to 4 times the measured value."}, "notes": ["The crystal is taken as perfectly ordered, and any mixing of its elements on one kind of site, as in a solid solution, would usually lower the conductivity, and greatly if their masses differ widely.", "An element's sites are numbered in the order in which the structure lists them.", "The supercells' electrons are smeared by 0.2 eV, which weakens any anomaly that comes from the Fermi surface.", "Wavevectors q are in the reciprocal axes of the conventional cell. After ≡ comes the shortest equivalent one.", "The remaining notes are on the crystal's structure and ground state.", "Without a U, r²SCAN can turn an insulating oxide or halide with moments into a metal.", "r²SCAN can give a metal moments that are too large, or that the real one lacks, and can choose the wrong order."], "caution": "Some of these results are doubtful; see the notes after them.", "structure": {"cell": {"a": 5.452, "b": 8.634, "c": 4.875, "beta": 90.06}, "sites": [["Ag", "2a", 0, 0, 0], ["Cu", "4h", 0, 0.3314, 0.5], ["F", "4i", 0.3747, 0, 0.7178], ["F", "8j", 0.165, 0.1788, 0.2842]], "relaxed_in": "r²SCAN", "starting_structure": "a calculated one from the Alexandria database"}, "values": {"conductivity_W_per_m_K": null}, "ground_state": {"method": "r²SCAN", "program": "dft", "energy_above_hull_meV_per_atom": 15, "magnetic_order": "ferromagnetic"}, "notes_on_the_results": {"notes": ["The conductivity isn't settled, since in displacements as large as thermal motion's at 600 K the cubic forces are 34.1% of the harmonic ones, and we trust force constants of the lattice at rest only up to 30%. The fitted force constants give no imaginary phonon.", "Its phonons' widths are on average 14.8% of their frequencies, where we trust this perturbation theory only up to 8%. The solution itself came to 1.37 W/(m K), as a mean over directions. That and the figures below may be far off, and count as no values. In our tests, crystals that were too anharmonic mostly came out at 0.4 to 0.9 times their measured conductivities, but CuI at 4 times. The force constants were fitted to the forces in 158 randomly displaced supercells, without the long-range forces of Born charges, which need a gap.", "By direction, the solution came to 1.37 W/(m K) along a, 1.71 along b and 1.03 along c, and its principal values are 1.00, 1.40 and 1.71. The lowest lies 15° from c.", "The forces are those of the ferromagnetic state that was calculated, at 0 K. Heat that the spins carry is left out, and so is their scattering of phonons. That scattering would lower the lattice's part, above all where the spins are disordered. In r²SCAN the crystal has no gap, or one of under 0.1 eV. Heat that electrons carry, which is most of a good metal's, is left out, and so is their scattering of phonons. In our test, InAs, InSb and black phosphorus, whose calculated gaps are under 0.1 eV, came within 13% of their measured conductivities. Cu, TiC and θ-TaN came within 15% of the lattice's part in published calculations that have that scattering, but W was 4 times as high. Al was about 2 to 3.5 times as high as published even without it. TiN, HfN, TaC and NbC, which were checked for their high values, were 4 to 9 times as high as published lattice parts.", "The heat capacity is 3.14 MJ/(m³ K). In displacements as large as classical thermal motion's, the cubic forces are 34% of the harmonic ones. The strongest bonds set that figure, which says little of a loosely held atom. Over all the modes, most of which carry little heat, the phonons' widths are on average 14.8% of their frequencies. Four-phonon collisions make 20% of the scattering of those that carry the heat.", "Half of the heat is carried by phonons below 54 cm⁻¹, and nine tenths below 180, in a spectrum that reaches 477. Half is carried by free paths of over 3.3 nm, in modes that hold 1.7% of the heat capacity. Half is carried by phonons that are faster than 1.9 km/s, and half by those that live longer than 1.5 ps. These medians follow whichever modes still carry the heat, so more scattering can raise them.", "By frequency, in steps of 25 cm⁻¹ from zero, the shares of the heat are 17, 31, 19, 10, 6, 4, 3, 3, 2 and 1%, with 4% above 250. By branch, counted from the lowest at each wavevector, the first 6 carry 24, 24, 24, 3, 4 and 3%, and the other 21 together 18%.", "These are the 8 modes with the largest shares of the heat on this mesh of 990 wavevectors, each with its number of equivalent wavevectors, its frequency, speed and lifetime, and their joint share: branch 3 at q = (0, 0, 1/11), ×2, 23 cm⁻¹, 3.8 km/s, 10 ps, 2.1%; branch 3 at q = (0, 1/5, 0), ×2, 40 cm⁻¹, 5.1 km/s, 3.9 ps, 2.0%; branch 3 at q = (1/9, 1/5, 0), ×4, 50 cm⁻¹, 4.8 km/s, 2.8 ps, 1.9%; branch 3 at q = (0, 1/5, 1/11), ×4, 46 cm⁻¹, 4.7 km/s, 2.5 ps, 1.7%; branch 3 at q = (1/9, 0, 0), ×2, 30 cm⁻¹, 4.4 km/s, 5.2 ps, 1.7%; branch 1 at q = (1/9, 0, 0), ×2, 13 cm⁻¹, 2.0 km/s, 24 ps, 1.6%; branch 2 at q = (0, 1/5, 1/11), ×4, 20 cm⁻¹, 2.2 km/s, 11 ps, 1.6%; branch 1 at q = (0, 1/5, 1/11), ×4, 18 cm⁻¹, 2.0 km/s, 9.6 ps, 1.2%. The modes nearest Γ also stand for the longer waves that the mesh misses, so their shares, and those of the lowest frequencies, depend on the mesh. The four-phonon rates are sampled at random, so the lifetime and share of a mode that is scattered mostly that way can be far off.", "It would be 14% higher without four-phonon scattering, the same with one isotope of each element, and the same by relaxation times. Tunnelling between modes gives 43% of it, or 0.59 W/(m K), which is left out of the shares of the heat above. Our own correction for the longest sound waves, which phono3py's mesh samples poorly, gives 6% of the conductivity. In grains of 100 nm, whose walls scatter every phonon, it is 1.31 W/(m K), or 96% as much. That includes 0.59 W/(m K) of tunnelling, which was calculated again with the walls' scattering added to the modes' widths. Of the heat in those grains, tunnelling aside, half is carried below 57 cm⁻¹ and nine tenths below 185, and the lowest three branches carry 70%. With tunnelling, the conductivity within such a grain is 1.30 W/(m K) along a, 1.65 along b and 0.98 along c. Tunnelling isn't calculated again for the mean values without four-phonon scattering and with one isotope of each element, but is held at 0.59 W/(m K).", "By the fitted force constants, the lowest optical mode at Γ is 104 cm⁻¹, with 62% of its kinetic energy on Ag, 26% on F (22% on F2) and 11% on Cu; and the lowest mode of the waves that double the cell, at the zone-boundary point q = (1, 0, 0) ≡ (0, 1, 0), is 47 cm⁻¹, with 66% of its kinetic energy on F (58% on F2) and 34% on Cu. A mode can be low because its atoms are heavy, so these shares needn't show which atom is held most loosely.", "At 600 K its phonons are strongly damped. Heat then also shifts their frequencies, which is left out, and can change the value by a third or more.", "A separate calculation of its harmonic spectrum, by frozen waves, found no imaginary mode at its own wavevectors.", "The remaining notes are on the crystal's structure and ground state.", "The crystal's relaxation began in space group P-31m with 9 atoms in the primitive cell, and didn't keep that symmetry."]}, "run_times": {"this_property": ["Drawing of randomly displaced supercells: 1 s on 4 vCPUs (Intel Xeon).", "r²SCAN single point, 162 runs (spin-polarised): from 23 s (27 atoms, 45 k-points) to 2.4 min (45 atoms, 112 k-points) on 16 vCPUs (AMD EPYC), summing to 2.0 h.", "phono3py and FourPhonon, phonon Boltzmann transport with three-phonon scattering and randomly sampled four-phonon processes, after a fit of force constants to given forces (9 atoms, 990 three-phonon q-points): 5.0 min on 16 vCPUs (AMD EPYC).", "Together these used 34 vCPU-hours."]}}